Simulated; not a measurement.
{"formula": "Ti5VRu4", "space_group": "P4/mmm", "property": "orbital make-up of the electronic states", "method": {"name": "r²SCAN, with Löwdin's projections of the states", "program": "our DFT code", "known_error": "In our tests on 61 crystals, our DFT code and VASP agreed within 0.05 eV on a centre and 1 point on a share nine times in ten, but another choice of orbitals often changes a share by 10 to 60% of itself, and typically moves a centre by 0.1 eV, or by 0.3 for an early metal's d and 0.7 for a metal's p."}, "notes": ["Our DFT code projects the states on free atoms' orbitals, made orthogonal by Löwdin's method, and our own script averages over energy, so counts and shares are approximate.", "A shell's centre is the mean energy of the middle 80% of its filled states, over all its element's atoms, and its marks are the means around their 10% and 90% points. Its count includes its share of the bonds, so a formally empty shell has one too.", "Energies are from the Fermi level, and states are counted down to −12 eV, or −17 for Ti 3d and V 3d. A shell may have gaps between its marks, so its centre is a mean and needn't be a level. Weight in a distant band can pull a mark far out, and the centre too.", "Densities of states are of both spins, and are converged to about 5%, except beside narrow peaks and in dips. Those at the Fermi level are averaged over about 0.1 eV, so beside a steep edge they take in its tail.", "The rest of the states lies in shells that aren't named, such as most elements' outer s, or in no orbital, as between the atoms. Most metals' empty p shells aren't projected on, so their neighbours' counts and shares take in part of that weight.", "The remaining notes are on the crystal's structure and ground state.", "r²SCAN can give a metal moments that are too large, or that the real one lacks, and can choose the wrong order."], "structure": {"cell": {"a": 3.079, "c": 15.508}, "sites": [["Ti", "1a", 0, 0, 0], ["Ti", "2g", 0, 0, 0.1972], ["Ti", "2g", 0, 0, 0.3937], ["V", "1d", 0.5, 0.5, 0.5], ["Ru", "2h", 0.5, 0.5, 0.0988], ["Ru", "2h", 0.5, 0.5, 0.2968]], "relaxed_in": "r²SCAN", "starting_structure": "a calculated one from the Alexandria database"}, "values": {"filled_shells": {"Ti 3d": {"electrons_per_atom": 2.8, "centre_eV": -2.44, "lower_mark_eV": -4.3, "upper_mark_eV": -0.8}, "V 3d": {"electrons_per_atom": 3.9, "centre_eV": -1.67, "lower_mark_eV": -3.0, "upper_mark_eV": -0.8}, "Ru 4d": {"electrons_per_atom": 7.4, "centre_eV": -2.99, "lower_mark_eV": -4.5, "upper_mark_eV": -1.5}}, "states_at_the_fermi_level_per_eV_per_atom": 0.48, "mean_states_per_eV_per_atom_in_ranges_from_the_fermi_level": {"−1.5 to 0 eV": 0.69, "−0.3 to 0 eV": 0.31, "0 to 0.3 eV": 0.46, "0 to 1.5 eV": 1.17}, "shares_at_the_fermi_level_percent": {"Ti 3d": 56, "V 3d": 18, "Ru 4d": 11, "the rest": 14}, "states_at_the_fermi_level_per_eV_per_atom_of_its_element": {"Ti 3d": 0.55, "V 3d": 0.89, "Ru 4d": 0.14}}, "ground_state": {"method": "r²SCAN", "program": "our DFT code", "energy_above_hull_meV_per_atom": 0, "magnetic_order": "antiferromagnetic"}, "notes_on_the_results": {"notes": ["Within 1.5 eV of the Fermi level the density of states, per eV and atom and averaged over about 0.1 eV, is highest (2.19) at +1.15 eV. Within 1.5 eV of the Fermi level it is lowest (0.27) at −0.20 eV."]}, "run_times": {"this_property": ["Our DFT code, r²SCAN single point with density of states (20 atoms, 192 k-points, 1,125-point k-mesh for the density of states, spin-polarised): 60 s on 16 vCPUs (AMD EPYC)."]}}